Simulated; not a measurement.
{"title": "On ScF₃(100) at its fivefold site, one Sc atom takes 3 I in exchange for the surface's halide", "sort": "ligand exchange", "process": "A model of a step in thermal atomic layer etching. Materials and reagents are varied systematically, so this pair needn't be a known or workable etch.", "surface": "ScF₃(100) at its fivefold site. The reacting atom is one of the top Sc atoms, chosen for its low coordination. It starts with 5 F as neighbours, of which no F is terminal.", "notation": "Each energy is that of its equation's right side less the left, so it's negative where energy is released. What isn't in square brackets is a gas.", "series": [{"series": "On fluorides and fluorinated surfaces, a metal atom takes 3 I in exchange for the surface's halide", "what_changes": "the surface", "here": "ScF₃(100) at its fivefold site"}, {"series": "On ScF₃(100) at its fivefold site, one Sc atom takes 3 of an anionic ligand in exchange for the surface's halide", "what_changes": "the ligand", "here": "I"}, {"series": "On ScF₃(100) at its fivefold site, one Sc atom takes one I after another", "what_changes": "their number", "here": 3}, {"series": "On fluorides and fluorinated surfaces, a metal atom takes as many I as its valence", "what_changes": "the surface", "here": "ScF₃(100) at its fivefold site"}], "method": {"slab": "The slab was cut from the crystal, at r²SCAN+rVV10's lattice, as a stoichiometric and nonpolar one whose ending the learned potential PET-MAD chose. Both its sides were relaxed in r²SCAN+rVV10 before its lowest atoms were held. For this record DFT relaxed all but the 35 held atoms of the slab's 120 (Sc₃₀F₉₀), in a periodic cell of 12.72 by 12.72 Å at 90° (1.62 nm²) that is 32.5 Å high.", "dft": "Plane-wave PAW DFT in our DFT code, with a cutoff of 570 eV (around which the plane waves fade out), the Γ point alone, Gaussian smearing of 0.02 eV and a dipole correction. Each gas is one molecule in a box, at the same cutoff. Structures were converged on r²SCAN+rVV10's own forces, to 0.03 eV/Å unless a doubt says otherwise, by our optimiser, in which a learned potential only chooses the next point. Each energy is then a single point with a search for lower electronic states, magnetic ones included. The values in HSE06-D3(BJ), rev-vdW-DF2, RPBE and ωB97M-V are such single points on r²SCAN+rVV10's structures, and not those methods' own minima or saddles. RPBE has no dispersion term, so can put a state that dispersion binds, as it does a large adsorbed molecule, far too high.", "search": "Each changed surface was searched with the potential PET-MAD-S 1.6, learned from r²SCAN without spin, with D3(BJ) added, in 432 to 528 relaxations from random starts, short hot dynamics, ligands placed anew and hops of anions. Only forms in which every ligand is whole and bonded to the reacting atom, and no other metal atom has moved by over 1.6 Å, were counted. Those counts include a deeper search, from new starts and with more moves of anions, for the surface with 2 I on its Sc atom and 2 F fewer, the surface with 3 I on its Sc atom and 3 F fewer and the surface without its Sc atom and 3 F. For the surface with 3 I on its Sc atom and 3 F fewer, DFT also relaxed a form that was found from another start. The vacancy was also searched without the limit on moves. More starts were then made from these states' forms and their relatives' (with other ligands, or more or fewer, on this slab or a like one), and most were first relaxed and ranked with a second learned potential. Such a start led DFT to the given form of [the surface without its Sc atom and 3 F] and [the surface without its Sc atom and 3 F, with its other metal atoms free to change sites]. This record's counts and times leave out that ranking, and the starts that weren't kept. Molecules' shapes and spins were searched with the learned potential OrbMol-v2. DFT relaxed the lowest one or few of each, and its own lowest is given. A lower form may exist.", "crystal": "The bulk crystal is ScF₃ in the space group Pm-3m, relaxed in r²SCAN+rVV10, with a 5×5×5 mesh of k-points."}, "known_errors": ["This sort missed our check against the temperatures at which chlorosilanes and TiCl₄ begin to etch fluoride powders, which tests only an order. Over 17 cases, the energy of an atom's whole removal from one flat face in r²SCAN+rVV10 put 28 of 38 like pairs (74%) in the measured order, where the mark was 75% and chance gives 50%. Those cases rest on seven slabs, and no other ligand or sort of surface was tested.", "A search with twice the effort and another seed led DFT to a form of one of the changed surfaces over 0.1 eV lower in 11 of 46 repeated cases (by up to 1.33 eV). Those repeats were made without any deeper search. On halides, slabs with 1.5 to 2.1 times the atoms changed 12 cases' energies by 0.076 eV on average (2.1% of their mean size), and by at most 0.22. VASP, on the same structures and where it found the same total moments, changed 26 cases' energies by 0.035 eV on average (1.3% of their mean size), and by at most 0.18. A finer k-mesh changed 24 cases' energies by 0.007 eV on average (0.2% of their mean size), and by at most 0.08.", "With two or more ligands on the atom, one search alone can miss a far lower form. ", "Molecules and crystals passed our check of the changes between like cases, against measured or tabulated enthalpies, which include the vibrations that these energies lack. r²SCAN+rVV10's mean errors, with their shares of the enthalpies' mean size, were 0.17 eV (5%) for 19 sublimations of halides, 0.10 eV (9%) for 13 gaseous dimers and adducts, 0.31 eV (33%) for 9 gas reactions that each exchange two to four F for Cl (half of it from InF₃ alone) and 0.33 eV (35%) for 4 reactions that form gaseous acetylacetonates. In the first two groups its values mostly lie above the enthalpies. On r²SCAN+rVV10's structures the four shares were 4, 8, 50 and 52% in HSE06-D3(BJ); 11, 10, 39 and 46% in rev-vdW-DF2; 43, 42, 41 and 53% in RPBE; 4, 5, 35 and 24% in ωB97M-V.", "Energies are electronic ones, extrapolated to no smearing, with no zero-point, thermal or entropy terms and no spin–orbit coupling. They hold for this slab and coverage, and the slab's size wasn't varied for this case.", "These are differences between minima. No barrier was calculated, nor any decomposition of the ligands, and each gas is the one written molecule, though some would condense or form larger ones."], "doubts": ["Some of these results are doubtful; see the notes after them."], "values": [{"quantity": "energy to take up the last ligand from its acid", "definition": "[the surface with 2 I on its Sc atom and 2 F fewer] + HI → [the surface with 3 I on its Sc atom and 3 F fewer] + HF", "eV": {"r²SCAN+rVV10": 0.93, "HSE06-D3(BJ)": 0.84, "rev-vdW-DF2": 1.08, "RPBE": 1.55, "ωB97M-V": 0.9}, "agreement": "The 4 methods with dispersion agree on the sign, and span 0.24 eV, or 26% of r²SCAN+rVV10's value. RPBE, without dispersion, has the same sign as r²SCAN+rVV10."}, {"quantity": "energy for the atom to leave with its ligands", "definition": "[the surface with 3 I on its Sc atom and 3 F fewer] → [the surface without its Sc atom and 3 F] + ScI₃", "eV": {"r²SCAN+rVV10": 4.61, "HSE06-D3(BJ)": 5.09, "rev-vdW-DF2": 4.06, "RPBE": 2.6, "ωB97M-V": 4.85}, "agreement": "The 4 methods with dispersion agree on the sign, and span 1.03 eV, or 22% of r²SCAN+rVV10's value. RPBE, without dispersion, has the same sign as r²SCAN+rVV10."}, {"quantity": "energy for the atom to leave as its plain halide", "definition": "[the starting surface] → [the surface without its Sc atom and 3 F] + ScF₃", "eV": {"r²SCAN+rVV10": 5.04, "HSE06-D3(BJ)": 5.53, "rev-vdW-DF2": 4.78, "RPBE": 4.57, "ωB97M-V": 5.09}, "agreement": "The 4 methods with dispersion agree on the sign, and span 0.75 eV, or 15% of r²SCAN+rVV10's value. RPBE, without dispersion, has the same sign as r²SCAN+rVV10."}, {"quantity": "energy of the whole removal from this site", "definition": "[the starting surface] + 3 HI → [the surface without its Sc atom and 3 F] + ScI₃ + 3 HF", "eV": {"r²SCAN+rVV10": 5.66, "HSE06-D3(BJ)": 5.88, "rev-vdW-DF2": 5.6, "RPBE": 5.34, "ωB97M-V": 5.82}, "agreement": "The 4 methods with dispersion agree on the sign, and span 0.28 eV, or 5% of r²SCAN+rVV10's value. RPBE, without dispersion, has the same sign as r²SCAN+rVV10."}, {"quantity": "energy of the vacancy's healing", "definition": "[the surface without its Sc atom and 3 F] → [the surface without its Sc atom and 3 F, with its other metal atoms free to change sites]", "eV": {"r²SCAN+rVV10": -0.47, "HSE06-D3(BJ)": -0.46, "rev-vdW-DF2": -0.44, "ωB97M-V": -0.5}}, {"quantity": "energy of the whole removal from the bulk crystal", "definition": "[one Sc atom's share of the bulk crystal] + 3 HI → ScI₃ + 3 HF", "eV": {"r²SCAN+rVV10": 4.38, "HSE06-D3(BJ)": 4.05, "rev-vdW-DF2": 4.09, "RPBE": 3.25, "ωB97M-V": 4.52}, "agreement": "The 4 methods with dispersion agree on the sign, and span 0.47 eV, or 11% of r²SCAN+rVV10's value. RPBE, without dispersion, has the same sign as r²SCAN+rVV10."}, {"quantity": "energy to take up the last ligand from another reagent", "definition": "[the surface with 2 I on its Sc atom and 2 F fewer] + SiI₄ → [the surface with 3 I on its Sc atom and 3 F fewer] + SiFI₃", "eV": {"r²SCAN+rVV10": 0.36, "HSE06-D3(BJ)": 0.47, "rev-vdW-DF2": 0.58, "RPBE": 1.06, "ωB97M-V": 0.32}, "agreement": "The 4 methods with dispersion agree on the sign, and span 0.26 eV, or 72% of r²SCAN+rVV10's value. RPBE, without dispersion, has the same sign as r²SCAN+rVV10."}, {"quantity": "energy of the whole removal from this site by that reagent", "definition": "[the starting surface] + 3 SiI₄ → [the surface without its Sc atom and 3 F] + ScI₃ + 3 SiFI₃", "eV": {"r²SCAN+rVV10": 3.94, "HSE06-D3(BJ)": 4.76, "rev-vdW-DF2": 4.1, "RPBE": 3.89, "ωB97M-V": 4.1}, "agreement": "The 4 methods with dispersion agree on the sign, and span 0.82 eV, or 21% of r²SCAN+rVV10's value. RPBE, without dispersion, has the same sign as r²SCAN+rVV10."}], "notes": ["In the search for the surface with 2 I on its Sc atom and 2 F fewer, the learned potential met a form 0.22 eV below its own lowest, in which a ligand was no longer bonded to the reacting atom, and which DFT didn't calculate. That form was passed over, so the state may be metastable.", "In the search for the surface with 3 I on its Sc atom and 3 F fewer, the learned potential met a form 1.12 eV below the given one, in which a ligand was no longer bonded to the reacting atom, and which DFT didn't calculate. That form was passed over, so the state may be metastable.", "The energies of leaving and removal are to the vacancy at the atom's own site. Adding the energy of healing gives them once its neighbours have moved. The healed form includes a wider rearrangement of the slab."], "states": {"about": "All of these are r²SCAN+rVV10's, unless a key names another method. An atom's number is its place in the cell, and a bonded neighbour is any atom within about 1.3 times the sum of the covalent radii. A slab's gap and edges are those of the whole thin slab at its k-points, surface states and underside included, so they aren't the material's own. Where a molecule has no bound empty level, its LUMO is a state of its box. The dipole is the whole cell's, and is positive where its positive end is on top. Numbers differ from state to state. Positions are those of the reacting atom, its ligands and their bonded neighbours, or of the atoms around a vacancy, with the vacuum along +z.", "each": [{"state": "the starting surface", "formula": "Sc₃₀F₉₀", "bonded_neighbours_Å": {"Sc23": "F70 1.92, F97 1.98, F98 1.99, F99 1.99, F92 1.99"}, "bonds_that_tie_it_to_the_surface_Å": {"Sc23": [1.92, 1.98, 1.99, 1.99, 1.99]}, "bader_charges_e": {"Sc23": 2.27}, "gap_eV": {"r²SCAN+rVV10": 5.96, "HSE06-D3(BJ)": 7.66}, "band_edges_from_the_vacuum_eV": {"r²SCAN+rVV10": {"highest_filled": -10.08, "lowest_empty": -4.12}, "HSE06-D3(BJ)": {"highest_filled": -11.18, "lowest_empty": -3.52}}, "dipole_e_Å": 0.01, "positions_Å": "Sc23 8.91 1.27 15.91; F70 8.82 1.41 13.99; F92 10.78 0.63 16.08; F97 9.55 3.12 16.28; F98 7.06 1.87 16.30; F99 8.31 -0.61 16.11"}, {"state": "the surface with 2 I on its Sc atom and 2 F fewer", "formula": "Sc₃₀I₂F₈₈", "other_starts_relaxed_by_dft_lie_higher_by_eV": [0.09, 0.33, 0.44], "bonded_neighbours_Å": {"Sc23": "F70 1.98, F92 1.99, F97 2.00, F98 2.02, I120 2.96, I119 3.00"}, "bonds_that_tie_it_to_the_surface_Å": {"Sc23": [1.98, 1.99, 2.0, 2.02]}, "ligands'_bonds_to_metal_atoms_Å": ["I: I119–Sc23 3.00, I119–Sc24 2.88", "I: I120–Sc22 2.94, I120–Sc23 2.96"], "rise_from_its_starting_place_Å": 0.01, "bader_charges_e": {"Sc23": 2.17, "I119": -0.62, "I120": -0.65, "sum over the ligands": -1.27}, "gap_eV": {"r²SCAN+rVV10": 3.68, "HSE06-D3(BJ)": 4.79}, "dipole_e_Å": 0.36}, {"state": "the surface with 3 I on its Sc atom and 3 F fewer", "formula": "Sc₃₀I₃F₈₇", "other_starts_relaxed_by_dft_lie_higher_by_eV": [0.38, 0.52, 0.58, 0.62], "bonded_neighbours_Å": {"Sc23": "F97 1.96, F70 1.98, F92 1.99, I118 2.96, I120 3.04, I119 3.05"}, "bonds_that_tie_it_to_the_surface_Å": {"Sc23": [1.96, 1.98, 1.99]}, "ligands'_bonds_to_metal_atoms_Å": ["I: I118–Sc22 2.85, I118–Sc23 2.96", "I: I119–Sc23 3.05, I119–Sc30 2.89", "I: I120–Sc23 3.04, I120–Sc26 2.91"], "rise_from_its_starting_place_Å": 0.13, "bader_charges_e": {"Sc23": 2.11, "I118": -0.64, "I119": -0.62, "I120": -0.65, "sum over the ligands": -1.91}, "gap_eV": {"r²SCAN+rVV10": 3.13, "HSE06-D3(BJ)": 4.12}, "band_edges_from_the_vacuum_eV": {"r²SCAN+rVV10": {"highest_filled": -6.8, "lowest_empty": -3.67}, "HSE06-D3(BJ)": {"highest_filled": -7.23, "lowest_empty": -3.11}}, "dipole_e_Å": 0.53, "positions_Å": "Sc22 10.57 5.65 15.97; Sc23 9.24 1.06 16.04; Sc26 4.64 2.76 16.02; Sc30 12.75 -0.04 16.11; F70 8.77 1.56 14.18; F92 11.07 0.79 15.28; F97 8.55 -0.75 15.73; I118 9.70 3.51 17.63; I119 10.91 -0.07 18.34; I120 6.64 1.33 17.58"}, {"state": "HI", "formula": "HI", "bonded_neighbours_Å": {"H1": "I2 1.61"}, "bader_charges_e": {"H1": -0.06, "I2": 0.06}}, {"state": "HF", "formula": "HF", "bonded_neighbours_Å": {"H1": "F2 0.92"}, "bader_charges_e": {"H1": 0.72, "F2": -0.72}}, {"state": "the surface without its Sc atom and 3 F", "formula": "Sc₂₉F₈₇", "other_starts_relaxed_by_dft_lie_higher_by_eV": [0.4, 0.5, 0.62, 0.79], "bonded_neighbours_Å": {"Sc13": "F39 1.91, F69 2.00, F68 2.00, F70 2.00, F61 2.01", "Sc25": "F100 1.99, F109 2.03, F77 2.04, F90 2.04, F99 2.08, F101 2.21", "Sc23": "F97 2.00, F108 2.01, F95 2.02, F71 2.03, F92 2.11, F96 2.16", "Sc24": "F74 1.98, F98 2.00, F94 2.00, F108 2.13, F97 2.13, F99 2.14", "Sc28": "F86 2.00, F105 2.01, F106 2.03, F89 2.04, F109 2.11, F100 2.14", "F95": "Sc23 2.02, Sc22 2.11", "F90": "Sc25 2.04, Sc29 2.09"}, "gap_eV": {"r²SCAN+rVV10": 5.6, "HSE06-D3(BJ)": 7.32}, "dipole_e_Å": 0.18, "positions_Å": "Sc13 8.92 1.25 11.89; Sc23 7.74 -3.77 15.88; Sc24 6.18 -6.68 15.83; Sc25 3.96 2.60 15.89; Sc28 1.01 4.07 15.81; F90 2.55 1.25 15.30; F95 9.05 -5.18 15.27"}, {"state": "ScI₃", "formula": "ScI₃", "bonded_neighbours_Å": {"Sc1": "I4 2.64, I3 2.64, I2 2.64"}, "bader_charges_e": {"Sc1": 1.79, "I2": -0.6, "I3": -0.59, "I4": -0.59}, "homo_lumo_gap_eV": {"r²SCAN+rVV10": 2.91, "HSE06-D3(BJ)": 3.72}, "positions_Å": "Sc1 8.45 8.27 8.08; I2 6.02 7.79 7.15; I3 9.99 6.26 8.85; I4 9.35 10.75 8.23"}, {"state": "ScF₃", "formula": "ScF₃", "bonded_neighbours_Å": {"Sc1": "F3 1.84, F4 1.84, F2 1.84"}, "bader_charges_e": {"Sc1": 2.16, "F4": -0.72}}, {"state": "the surface without its Sc atom and 3 F, with its other metal atoms free to change sites", "formula": "Sc₂₉F₈₇", "other_starts_relaxed_by_dft_lie_higher_by_eV": [0.77, 0.79, 0.99, 1.0, 1.0, 1.1, 1.26], "bonded_neighbours_Å": {"Sc29": "F69 1.92, F96 1.96, F97 2.02, F91 2.02, F95 2.12", "F95": "Sc22 2.11, Sc29 2.12", "F69": "Sc29 1.92, Sc13 2.10", "F97": "Sc29 2.02, Sc23 2.17", "F96": "Sc29 1.96, Sc25 2.12", "F91": "Sc29 2.02, Sc26 2.12", "Sc26": "F81 1.95, F103 2.03, F104 2.04, F98 2.08, F109 2.09, F91 2.12", "Sc21": "F63 1.96, F105 2.04, F93 2.07, F107 2.10, F108 2.10, F92 2.10"}, "gap_eV": {"r²SCAN+rVV10": 5.53, "HSE06-D3(BJ)": 7.13}, "dipole_e_Å": 1.14}, {"state": "SiI₄", "formula": "SiI₄", "bonded_neighbours_Å": {"Si1": "I5 2.44, I3 2.44, I2 2.44, I4 2.44"}, "bader_charges_e": {"Si1": 2.04, "I5": -0.51}}, {"state": "SiFI₃", "formula": "SiI₃F", "bonded_neighbours_Å": {"Si1": "F2 1.58, I5 2.42, I3 2.42, I4 2.42"}, "bader_charges_e": {"Si1": 2.5, "F2": -0.87, "I5": -0.54}}]}, "notes_on_the_results": {"doubts": ["In the surface without its Sc atom and 3 F, 3 atoms that lay over 6 Å from the site have moved by over 0.9 Å, so its energy includes a wider rearrangement, and may depend on the cell.", "Against the bulk crystal the vacancy costs 1.28 eV in r²SCAN+rVV10 but 1.83 in HSE06-D3(BJ), so its form may be peculiar to the former."]}, "run_times": ["r²SCAN+rVV10 relaxation in our DFT code, with the learned potential PET-MAD choosing the steps, 24 runs (116 to 120 atoms): 44 to 468 s each on 16 vCPUs (AMD EPYC, AMD EPYC 9755, Intel Xeon).", "r²SCAN+rVV10 single point in our DFT code, with a search for lower electronic states, 24 runs (116 to 120 atoms): 87 to 378 s each on 16 vCPUs (AMD EPYC, AMD EPYC 9755, Intel Xeon).", "search for low forms with the learned potential PET-MAD and D3(BJ), 7 runs (116 to 120 atoms): 947 to 5,035 s each on 16 vCPUs (AMD EPYC, Intel Xeon).", "search for low forms with the learned potential PET-MAD and D3(BJ), 3 runs (116 to 120 atoms): 1,536 to 3,007 s each on 32 vCPUs (AMD EPYC).", "rev-vdW-DF2 single point in our DFT code, with a search for lower electronic states, 5 runs (116 to 120 atoms): 55 to 160 s each on 16 vCPUs (AMD EPYC, AMD EPYC 9755, Intel Xeon).", "RPBE single point in our DFT code, with a search for lower electronic states, 5 runs (116 to 120 atoms): 38 to 116 s each on 16 vCPUs (AMD EPYC, AMD EPYC 9755, Intel Xeon).", "HSE06-D3(BJ) single point in our DFT code, with a search for lower electronic states, 5 runs (116 to 120 atoms): 18 to 24 s each on one H100.", "ωB97M-V single point in our DFT code, with a search for lower electronic states (120 atoms): 54 s on one H200.", "ωB97M-V single point in our DFT code, with a search for lower electronic states, 4 runs (116 to 120 atoms): 52 to 62 s each on one H100.", "search for a molecule's low forms with the learned potential OrbMol-v2, 6 runs (2 to 5 atoms): 9 to 16 s each on 8 vCPUs (AMD EPYC).", "r²SCAN+rVV10 relaxation of a molecule in our DFT code, with the learned potential OrbMol-v2 choosing the steps, 6 runs (2 to 5 atoms): 12 to 41 s each on 16 vCPUs (AMD EPYC, Intel Xeon).", "r²SCAN+rVV10 single point of a molecule in our DFT code, with a search for lower electronic states, 6 runs (2 to 5 atoms): 32 to 97 s each on 8 vCPUs (AMD EPYC).", "rev-vdW-DF2 single point of a molecule in our DFT code, with a search for lower electronic states, 6 runs (2 to 5 atoms): 18 to 29 s each on 8 vCPUs (AMD EPYC).", "RPBE single point of a molecule in our DFT code, with a search for lower electronic states, 6 runs (2 to 5 atoms): 9 to 40 s each on 8 vCPUs (AMD EPYC).", "HSE06-D3(BJ) single point of a molecule in our DFT code, with a search for lower electronic states, 3 runs (2 to 4 atoms): 19 to 24 s each on 8 vCPUs (AMD EPYC).", "ωB97M-V single point of a molecule in our DFT code, with a search for lower electronic states, 3 runs (2 to 4 atoms): 60 to 90 s each on 8 vCPUs (AMD EPYC).", "HSE06-D3(BJ) single point of a molecule in our DFT code, with a search for lower electronic states (4 atoms): 60 s on 16 vCPUs (Intel Xeon).", "ωB97M-V single point of a molecule in our DFT code, with a search for lower electronic states (4 atoms): 113 s on 16 vCPUs (Intel Xeon).", "HSE06-D3(BJ) single point of a molecule in our DFT code, with a search for lower electronic states, 2 runs (5 atoms): 11 to 17 s each on one H200.", "ωB97M-V single point of a molecule in our DFT code, with a search for lower electronic states, 2 runs (5 atoms): 18 to 20 s each on one H200.", "r²SCAN+rVV10 single point of the bulk crystal in our DFT code, with a search for lower electronic states (4 atoms): 5 s on 16 vCPUs (AMD EPYC).", "rev-vdW-DF2 single point of the bulk crystal in our DFT code, with a search for lower electronic states (4 atoms): 4 s on 16 vCPUs (AMD EPYC).", "RPBE single point of the bulk crystal in our DFT code, with a search for lower electronic states (4 atoms): 5 s on 16 vCPUs (AMD EPYC).", "HSE06-D3(BJ) single point of the bulk crystal in our DFT code, with a search for lower electronic states (4 atoms): 13 s on one H200.", "ωB97M-V single point of the bulk crystal in our DFT code, with a search for lower electronic states (4 atoms): 16 s on one H200."]}